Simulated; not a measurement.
{"formula": "GdOs2Si2", "space_group": "I4/mmm", "property": "plasma frequency and Fermi velocity", "method": {"name": "r²SCAN", "program": "The DFT code and BoltzTraP2 26.3.1", "known_error": "In our tests on 28 metals, its plasma frequencies missed the measured ones by 13% in the median and were mostly too high, most of all in the magnets Fe and FeSn, at 1.7 and 2.6 times the measured."}, "notes": ["BoltzTraP2 interpolated the bands from 264 irreducible k-points. The sums over the Fermi surface are at 300 K, without spin–orbit coupling. The plasma frequency is Drude's, unscreened. All electrons are taken to have one mean free path λ, which isn't calculated. Correlations that make electrons heavier are left out.", "These are the figures of the magnetic order that is given, and can change much with that order.", "The remaining notes are on the crystal's structure and ground state.", "A non-collinear magnetic order, of which none was calculated, may be lower.", "r²SCAN can choose the wrong magnetic order in a metal."], "caution": "The crystal's structure or ground state is in some doubt; see the notes after the results.", "structure": {"cell": {"a": 4.174, "c": 9.679}, "sites": [["Gd", "2a", 0, 0, 0], ["Os", "4d", 0, 0.5, 0.25], ["Si", "4e", 0, 0, 0.3694]], "relaxed_in": "r²SCAN", "starting_structure": "a calculated one from the Materials Project"}, "values": {"plasma_frequency_eV": 4.74, "rms_fermi_velocity_1e5_m_per_s": 5.22, "resistivity_times_mean_free_path_1e-16_ohm_m2": 12.2, "lowest_plasma_frequency_eV": 4.25, "highest_plasma_frequency_eV": 5.6, "resistivity_times_mean_free_path_along_best_axis_1e-16_ohm_m2": 9.04, "resistivity_times_mean_free_path_along_worst_axis_1e-16_ohm_m2": 14.7, "spin_polarisation_of_current_percent": 17}, "ground_state": {"method": "r²SCAN", "program": "dft", "energy_above_hull_meV_per_atom": 0, "magnetic_order": "ferromagnetic", "kind_of_order_is_decided_in_this_method": false}, "notes_on_the_results": {"notes": ["The plasma frequency is 4.25 eV in the ab plane and 5.60 along c, with a root mean square of 4.74.", "The resistivity times λ is 14.7 × 10⁻¹⁶ Ω m² in the ab plane and 9.04 along c, with a harmonic mean of 12.2.", "The mean plasma frequency is 3.63 eV for the majority spin and 3.05 eV for the minority spin, which add in squares. In these sums the two spins have 0.23 and 0.30 states per eV and atom, with root-mean-square velocities of 6.04 and 4.47 × 10⁵ m/s. With one relaxation time, the current's spin polarisation is 17%, in favour of the majority spin.", "The remaining notes are on the crystal's structure and ground state.", "The magnetic order is undecided, since the lowest states are too close to rank with confidence."]}, "run_times": {"this_property": ["r²SCAN single point with band energies, 3 runs (5 atoms, 12×12×12 k-mesh, spin-polarised): from 11 s (bands at 320 k-points) to 18 s (bands at 264 k-points) on 16 vCPUs (AMD EPYC), summing to 45 s.", "BoltzTraP2, band interpolation and Boltzmann transport, 2 runs (5 atoms, 10 bands): 12 s (89 irreducible k-points) and 12 s (264 irreducible k-points) on 4 vCPUs (Intel Xeon).", "Together these used 14 vCPU-minutes."]}}